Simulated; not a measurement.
{"formula": "Sr2ZnGe2O7", "space_group": "P-42_1m", "property": "Pockels effect", "method": {"name": "r²SCAN perturbation theory for χ⁽²⁾, the Raman tensors, the Born charges and the vibrations at Γ, in a clamped cell at 0 K and at low optical frequency", "program": "The DFT code, with our own scripts for combining those by Veithen, Gonze and Ghosez's formula", "known_error": "In our tests on ten bulk crystals with gaps over 1.5 eV in r²SCAN, a main entry was typically 16% from the measured one and 0.6 to 1.3 times it, but three or four times off against films of AlN and GaN, and other entries were rougher."}, "notes": ["r is in Voigt's notation, with x, y and z along a, b and c. Symmetry gives the entries that aren't listed, and all change sign in the inverted crystal.", "Each largest value is over all polarisations of the light and directions of the field. The field's sense, which isn't given, is the one that makes r positive, and its parts' signs follow that.", "A field E changes the refractive index n by −n³rE/2.", "A direction in square brackets is a lattice vector's.", "r²SCAN can make the gap of an oxide of Zn far too narrow and the electrons' response too large, as in our tests it made ZnO's d₃₃ three times what Zu et al. (arXiv:2304.14532) measured.", "The remaining notes are on the crystal's structure and ground state.", "The gap in r²SCAN is typically 20 to 30% too narrow, by our tests."], "values": {"largest_r_pm_per_V": 0.84, "largest_n3r_pm_per_V": 4.49, "largest_n3r_over_the_permittivity_along_the_field_pm_per_V": 0.44, "of_the_largest_r": {"light_polarised": "at θ = 45° from z and φ = 45° from x", "field": "along [110]", "electrons_part_pm_per_V": -0.03, "ions_part_pm_per_V": 0.88, "clamped_permittivity_along_the_field": 10.2, "vibrations_that_give_most": [{"frequency_cm-1": 105, "part_pm_per_V": 0.71, "kinetic_energy": "61% on Sr, 18% on Ge and 16% on O"}, {"frequency_cm-1": 246, "part_pm_per_V": 0.36, "kinetic_energy": "84% on O and 12% on Ge"}, {"frequency_cm-1": 310, "part_pm_per_V": -0.34, "kinetic_energy": "77% on O and 22% on Ge"}]}, "r_pm_per_V": {"r41": 0.84, "r63": 0.02}, "electrons_parts_pm_per_V": {"r41": -0.03, "r63": -0.03}, "ions_parts_pm_per_V": {"r41": 0.88, "r63": 0.05}, "refractive_indices_for_light_polarised": {"across c": 1.748, "along c": 1.747}}, "structure": {"cell": {"a": 8.153, "c": 5.33}, "sites": [["Sr", "4e", 0.1651, 0.6651, 0.4932], ["Zn", "2a", 0, 0, 0], ["Ge", "4e", 0.3569, 0.8569, 0.0474], ["O", "2c", 0, 0.5, 0.8199], ["O", "4e", 0.3616, 0.8616, 0.7245], ["O", "8f", 0.082, 0.1787, 0.7931]], "relaxed_in": "r²SCAN", "starting_structure": "a measured one from the Crystallography Open Database"}, "ground_state": {"method": "r²SCAN", "program": "dft", "energy_above_hull_meV_per_atom": 0, "magnetic_order": "none"}, "notes_on_the_results": {"notes": ["The electrons' response keeps r²SCAN's own gap, which is about 3.8 eV on its k-mesh, though a mesh can miss the band edges. The cell is clamped, as above its acoustic resonances, so the part that a piezoelectric strain adds is left out.", "The product n³r is largest for about the same light and field as r.", "The ratio of n³r to the clamped permittivity along the field is largest for about the same light and field as r."]}, "run_times": {"this_property": ["r²SCAN DFPT Raman tensors and χ⁽²⁾ with their ground state (24 atoms, 12 k-points, 45-point k-mesh for the density and further k-points of its own for the field's response): 2.0 min on 16 vCPUs (AMD EPYC).", "r²SCAN DFPT Γ-point phonons, permittivity and Born charges with their ground state (24 atoms, 24 k-points, further k-points of its own for the field's response): 87 s on 16 vCPUs (AMD EPYC).", "Together these used 56 vCPU-minutes."]}}